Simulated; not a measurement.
{"formula": "Ca2B2O5", "space_group": "P-1", "property": "Bader charges", "method": {"name": "r²SCAN, with Bader's analysis of the density", "program": "our DFT code", "known_error": "In our tests on over 100 crystals, our DFT code's and VASP's mean charges of an element differed by 0.01 e in the median, and by about 0.3 e at most, in perchlorates, where our DFT code's match a calculation with all the electrons."}, "notes": ["Sites are numbered by element in the order of the structure's list, and are given only where an element's atoms differ by 0.05 e or more.", "A Bader charge is not an oxidation state: in a salt it's usually smaller, and in an alloy it also counts how the atoms share the space.", "Our own script averages the atoms' charges, and gives any maximum of the density on a bond between two like atoms of a non-metal or metalloid to those atoms.", "The remaining notes are on the crystal's structure and ground state.", "The gap in r²SCAN is typically 20 to 30% too narrow, by our tests."], "structure": {"cell": {"a": 3.582, "b": 5.232, "c": 6.304, "alpha": 67.78, "beta": 85.99, "gamma": 88.77}, "sites": [["Ca", "2i", 0.2428, 0.747, 0.7437], ["B", "2i", 0.1899, 0.8126, 0.1875], ["O", "1a", 0, 0, 0], ["O", "2i", 0.26, 0.5614, 0.1798], ["O", "2i", 0.2763, 0.9126, 0.3468]], "relaxed_in": "r²SCAN", "starting_structure": "a calculated one from the Alexandria database"}, "values": {"mean_charges_e": {"Ca": 1.63, "B": 2.42, "O": -1.62}, "charges_of_unlike_sites_e": {"O1": -1.67, "O2": -1.61, "O3": -1.61}, "mean_basin_volumes_Å3": {"Ca": 11.8, "B": 1.6, "O": 16.5}}, "ground_state": {"method": "r²SCAN", "program": "our DFT code", "energy_above_hull_meV_per_atom": 30, "magnetic_order": "none"}, "notes_on_the_results": {"notes": ["The remaining notes are on the crystal's structure and ground state.", "The crystal lies 30 meV per atom above another structure of this formula, a measured one (COD 9017592) in space group P2_1/c."]}, "run_times": {"this_property": ["Our DFT code, r²SCAN single point with Bader charges (9 atoms, 378 k-points): 7 s on 16 vCPUs (Intel Xeon)."]}}